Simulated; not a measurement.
{"formula": "Ga2Sn3Br8", "space_group": "C2/m", "property": "Mössbauer parameters", "of": {"nucleus": "119Sn"}, "method": {"name": "r²SCAN+rVV10", "program": "dft", "known_error": "In our tests its isomer shifts missed 27 measured ones by 0.12 mm/s on average, and its splittings were typically a quarter off, and too large for tin(II)."}, "notes": ["The parameters are for atoms at rest. Velocities are for the γ ray of 23.87 keV. The splitting has the sign of eQVzz, for the excited level's tabulated quadrupole moment Q of −132 mb (Stone, IAEA, INDC(NDS)-0833, 2021). A site's number counts its element's sites in the structure's order.", "The isomer shift is against CaSnO₃ or SnO₂, from the density at the nucleus by a straight line that is fitted to the measured shifts of 27 sites. How well it ranks similar crystals hasn't been tested.", "Spin–orbit coupling is left out, which can move the gradients at and beside Sn. In our tests it moved some heavy elements' by next to nothing, and Bi's in Bi₂Se₃ by over half.", "Where the asymmetry is near 1, the signs and Vzz's axis say little.", "The remaining notes are on the crystal's structure and ground state.", "The gap of a halide in r²SCAN+rVV10 is typically 25 to 35% too narrow, by our tests."], "caution": "The crystal's structure or ground state is in some doubt; see the notes after the results.", "values": {"sites": {"Sn1": {"isomer_shift_mm_per_s": 4.26, "quadrupole_splitting_mm_per_s": -0.17, "Vzz_1e21_V_per_m2": 1.86, "asymmetry": 0.82, "Vzz_axis": "along b"}, "Sn2": {"isomer_shift_mm_per_s": 3.94, "quadrupole_splitting_mm_per_s": 0.52, "Vzz_1e21_V_per_m2": -6.19, "asymmetry": 0.31, "Vzz_axis": "along b"}}, "mean_isomer_shift_mm_per_s": 4.04}, "structure": {"cell": {"a": 13.912, "b": 7.972, "c": 7.957, "beta": 89.56}, "sites": [["Ga", "4i", 0.283, 0, 1.0025], ["Sn", "2a", 0, 0, 0], ["Sn", "4h", 0, 0.2418, 0.5], ["Br", "4i", 0.144, 0, 0.2752], ["Br", "4i", 0.3816, 0, 0.6175], ["Br", "8j", 0.1155, 0.252, 0.8095]], "relaxed_in": "r²SCAN+rVV10", "starting_structure": "a calculated one from the Alexandria database"}, "ground_state": {"method": "r²SCAN+rVV10", "program": "dft", "energy_above_hull_meV_per_atom": 95, "magnetic_order": "none"}, "notes_on_the_results": {"notes": ["By Löwdin's projections, Sn1's valence shell holds 1.97 s and 1.45 p electrons, of which the p orbital along the axis of Vzz holds 0.47 electrons, and the two across it 0.49 each on average; Sn2's valence shell holds 1.91 s and 1.51 p electrons, of which the p orbital along the axis of Vzz holds 0.55 electrons, and the two across it 0.48 each on average. These counts move charge from anions to cations, so they compare only between sites with like neighbours, and to about 0.03 electron. In our tests an imbalance of under 0.2 electron followed the gradient poorly. In a few test crystals an s electron was worth about +3.6 mm/s of shift, and a p electron −0.4.", "The remaining notes are on the crystal's structure and ground state.", "The crystal's relaxation moved far from the starting structure."]}, "run_times": {"this_property": ["r²SCAN+rVV10 single point with electric field gradients (13 atoms, 90 k-points): 12 s on 16 vCPUs (Intel Xeon).", "r²SCAN+rVV10 single point (13 atoms, 90 k-points): 18 s on 16 vCPUs (Intel Xeon).", "Together these used 8.0 vCPU-minutes."]}}